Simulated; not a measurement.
{"formula": "MgHgS2", "space_group": "P3m1", "property": "point defect", "of": {"defect": "Yb on Hg's site"}, "method": {"name": "r²SCAN supercell at one k-point, searched from several starting structures in PBEsol, corrected for its size, and set against HSE06's band edges", "program": "VASP 6.6.1, with our DFT code for the band edges and the permittivity, and pydefect 0.10.1 for the correction", "known_error": "Levels of a 4f shell weren't checked against measurement, but in r²SCAN Eu's lay 1.1 and 2.9 eV nearer the valence band, in two crystals, than an empirical model of spectra puts them; formation energies were 0.5 eV off for Schottky and Frenkel pairs, nearly all in halides, and a like calculation of neutral oxygen vacancies was 0.8 eV off."}, "notes": ["Charges from +4 to −2 were calculated, in a supercell of 48 atoms whose images lie 10.6 Å apart. There, at one mean-value k-point, away from Γ, VASP relaxed 22 defect structures with PBEsol, and then, with r²SCAN, the best at each charge that the defect held. A relaxation stops, often at its first step in the second functional, once it is predicted to gain under 4 meV more in the first or 8 meV in the second, and that gain is counted. One that runs out of steps may have up to 50 meV left. The size correction (after Kumagai and Oba) uses a static permittivity of 10.0 to 12.1 by axis.", "The band edges are HSE06's, by our DFT code, 1.7 eV apart. Aligned by the mean electrostatic potential, HSE06's valence-band top lies 0.37 eV below r²SCAN's, and its conduction-band bottom 0.20 eV above r²SCAN's, whose gap is 1.16 eV with the supercell's settings. These values leave out spin–orbit coupling, which narrows the ground state's gap by 0.03 eV. Unless it is said below, a deep level stays put while those edges move, so its depth changes by that edge's shift.", "An electron that might trap itself beside it wasn't sought. Only the nearest neighbours are listed, so longer bonds may be left out."], "caution": "Some of these results are doubtful; see the notes after them.", "values": {"stable_charges": null, "transition_levels": null, "formation_energy_with_fermi_level_at_valence_band_top_eV": null, "formation_energy_with_fermi_level_in_mid_gap_eV": null}, "structure": {"cell": {"a": 4.108, "c": 6.66}, "sites": [["Mg", "1a", 0, 0, 0], ["Hg", "1b", "1/3", "2/3", 0.4892], ["S", "1a", 0, 0, 0.6309], ["S", "1b", "1/3", "2/3", 0.105]], "relaxed_in": "r²SCAN", "starting_structure": "a calculated one from the Open Quantum Materials Database"}, "ground_state": {"method": "r²SCAN", "program": "our DFT code", "energy_above_hull_meV_per_atom": 40, "magnetic_order": "none"}, "notes_on_the_results": {"notes": ["The defect's levels aren't settled, since at a charge of +4, +3, +2, +1, 0 and −2 a run didn't finish or didn't settle.", "The study goes on without counting those runs of the defect, so none of the numbers below is settled. That leaves no calculated state at a charge of +4 and +3, though one there may be stable. It may lie far lower, so any formation energy below may be far too high, and any charge beyond those that were calculated is a guess. As the Fermi level rises through the gap, the defect's charge goes from +1 to 0. (+1/0) isn't settled: at a charge of 0, a state that holds its electron may be missing. It isn't known whether the defect can turn negative.", "At a charge of 0, it has 4 S at 2.60 to 2.67 Å, where Hg had 4 S at 2.55 Å. At a charge of +1 the defect has the trapped hole. 100% of its orbital is on one Yb. The Yb's 4 bonds to S, of 2.60 to 2.67 Å, change by between −0.01 and +0.04 Å.", "Formation energy, not settled: −0.24 eV with the Fermi level in mid-gap (−1.10 eV at the valence-band top and 0.61 eV or less at the conduction-band bottom), under the conditions of growth that favour the defect most, with chemical potentials, counted from the elements at 0 K, of −4.63 eV for Yb and 0.00 eV for Hg, in equilibrium with elemental Hg, solid HgS from the Materials Project, solid MgS from the Materials Project and solid Yb₆MgS₈ (structure by analogy). Where the energy is below zero, the defect would form until it had moved the Fermi level. These energies put the crystal 40 meV per atom above its competing phases of other formulas, so it is taken as level with them, which narrows the chemical potentials' range or fixes them.", "At a charge of +4, +3, +2, +1, 0 and −2 at least one starting structure didn't settle, or rearranged the whole cell, and is left out. Where Yb has a partly filled d or f shell, its levels are less sure, since r²SCAN misplaces such a shell. Spin–orbit coupling is left out, though it is strong in the f shell of Yb.", "These further numbers aren't settled. By r²SCAN's own states, at +2, +1, 0 and −2, without the trapped one, (+1/0) lies 0.70 eV below the conduction-band bottom.", "The remaining notes are on the crystal's structure and ground state.", "Another structure of this formula, one from Alexandria in space group Pna2_1, lies 5 meV per atom below the crystal.", "Without spin–orbit coupling, a narrow gap in r²SCAN of a compound of Sb, Te, Hg or Tl can be too wide as well as too narrow."]}, "run_times": {"this_property": ["Our DFT code, r²SCAN single point (4 atoms, 144 k-points): 5 s on 4 vCPUs (Intel Xeon).", "Our DFT code, HSE06 single point (4 atoms, 196 k-points): 22 s on 16 vCPUs (Intel Xeon).", "Our DFT code, r²SCAN single point with band energies (4 atoms, 240 k-points, bands at 4 k-points): 5 s on 4 vCPUs (Intel Xeon).", "Our DFT code, r²SCAN DFPT Γ-point phonons, permittivity and Born charges with their ground state (4 atoms, 288 k-points, 1,125-point k-mesh for the density and further k-points of its own for the field's response): 25 s on 16 vCPUs (AMD EPYC).", "pydefect, finite-size charge corrections, 20 runs: 2 to 3 s each on 4 vCPUs, summing to 46 s.", "Its runs, timed or not, include those on the perfect crystal, and any on an element, but not those behind its hull of competing phases."]}}